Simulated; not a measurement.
{"formula": "Sc2SbTe", "space_group": "P6_3/mmc", "property": "orbital make-up of the electronic states", "method": {"name": "r²SCAN+rVV10, with Löwdin's projections of the states", "program": "our DFT code", "known_error": "In our tests on 61 crystals, our DFT code and VASP agreed within 0.05 eV on a centre and 1 point on a share nine times in ten, but another choice of orbitals often changes a share by 10 to 60% of itself, and typically moves a centre by 0.1 eV, or by 0.3 for an early metal's d and 0.7 for a metal's p."}, "notes": ["Our DFT code projects the states on free atoms' orbitals, made orthogonal by Löwdin's method, and our own script averages over energy, so counts and shares are approximate.", "A shell's centre is the mean energy of the middle 80% of its filled states, over all its element's atoms, and its marks are the means around their 10% and 90% points. Its count includes its share of the bonds, so a formally empty shell has one too.", "Energies are from the Fermi level, and states are counted down to −17 eV. A shell may have gaps between its marks, so its centre is a mean and needn't be a level. Weight in a distant band can pull a mark far out, and the centre too.", "Densities of states are of both spins, and are converged to about 5%, except beside narrow peaks and in dips. Those at the Fermi level are averaged over about 0.1 eV, so beside a steep edge they take in its tail.", "The rest of the states lies in shells that aren't named, such as most elements' outer s, or in no orbital, as between the atoms. Most metals' empty p shells aren't projected on, so their neighbours' counts and shares take in part of that weight.", "The d shell of Sc is wide enough to take in part of the neighbours' states, so its weight in the filled states and at the Fermi level can be too high.", "These states are calculated without spin–orbit coupling, which would split Sb 5p and Te 5p."], "caution": "The crystal's structure or ground state is in some doubt; see the notes after the results.", "structure": {"cell": {"a": 4.134, "c": 13.643}, "sites": [["Sc", "4f", "1/3", "2/3", 0.6175], ["Sb", "2a", 0, 0, 0], ["Te", "2c", "1/3", "2/3", 0.25]], "relaxed_in": "r²SCAN+rVV10", "starting_structure": "a calculated one, made by putting other elements into a structure from the Materials Project or the Crystallography Open Database and relaxing it with the learned potential PET-OMat"}, "values": {"filled_shells": {"Sc 3d": {"electrons_per_atom": 1.9, "centre_eV": -2.61, "lower_mark_eV": -6.8, "upper_mark_eV": -0.2}, "Sb 5s": {"electrons_per_atom": 1.6, "centre_eV": -9.98, "lower_mark_eV": -10.5, "upper_mark_eV": -8.8}, "Sb 5p": {"electrons_per_atom": 4.0, "centre_eV": -3.06, "lower_mark_eV": -4.9, "upper_mark_eV": -2.0}, "Te 5s": {"electrons_per_atom": 1.7, "centre_eV": -12.42, "lower_mark_eV": -12.9, "upper_mark_eV": -11.5}, "Te 5p": {"electrons_per_atom": 4.6, "centre_eV": -4.08, "lower_mark_eV": -5.4, "upper_mark_eV": -2.7}}, "states_at_the_fermi_level_per_eV_per_atom": 0.61, "mean_states_per_eV_per_atom_in_ranges_from_the_fermi_level": {"−1.5 to 0 eV": 0.2, "−0.3 to 0 eV": 0.5, "0 to 0.3 eV": 0.56, "0 to 1.5 eV": 1.01}, "shares_at_the_fermi_level_percent": {"Sc 3d": 89, "Te 5p": 2, "Sb 5p": 2, "the rest": 7}, "states_at_the_fermi_level_per_eV_per_atom_of_its_element": {"Sc 3d": 1.09, "Sb 5s": 0.002, "Sb 5p": 0.052, "Te 5s": 0.002, "Te 5p": 0.055}}, "ground_state": {"method": "r²SCAN+rVV10", "program": "our DFT code", "energy_above_hull_meV_per_atom": 0, "magnetic_order": "none"}, "notes_on_the_results": {"notes": ["Within 1.5 eV of the Fermi level the density of states, per eV and atom and averaged over about 0.1 eV, is highest (2.32) at the upper end of that range. Within 1.5 eV of the Fermi level it is lowest (0.047) at −1.00 eV.", "The remaining notes are on the crystal's structure and ground state.", "Learned potentials relaxed some other structures of this formula and put them higher, and DFT didn't calculate them, so one may still be lower."]}, "run_times": {"this_property": ["Our DFT code, r²SCAN+rVV10 single point with density of states (8 atoms, 300 k-points, 1,620-point k-mesh for the density of states): 14 s on 16 vCPUs (AMD EPYC)."]}}